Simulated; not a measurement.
{"formula": "Ca3Ir4Si4", "space_group": "I-43m", "property": "pair of antisites", "of": {"defect": "Ir and Si on each other's sites", "charge": 0}, "method": {"name": "r²SCAN supercell, relaxed in a fixed cell", "program": "dft", "known_error": "It wasn't checked against measurement; in our tests larger cells changed it by up to 0.52 eV, and may change it by more where the two atoms aren't neighbours or leave their sites."}, "notes": ["Two nearby atoms of unlike elements, from among Ca, Ir and Si, were exchanged in a supercell of 55 atoms that repeats every 10.5 Å, and all atoms were relaxed in the fixed cell.", "The values leave out spin–orbit coupling."], "values": {"energy_to_exchange_two_nearby_atoms_eV": 2.91}, "structure": {"cell": {"a": 7.421}, "sites": [["Ca", "6b", 0, 0.5, 0.5], ["Ir", "8c", 0.139, 0.139, 0.139], ["Si", "8c", 0.3167, 0.3167, 0.3167]], "relaxed_in": "r²SCAN", "starting_structure": "a measured one from the Crystallography Open Database"}, "ground_state": {"method": "r²SCAN", "program": "dft", "energy_above_hull_meV_per_atom": 0, "magnetic_order": "none"}, "notes_on_the_results": {"notes": ["The cheapest pair that stays exchanged is Ir–Si (2.28 Å), whose exchange takes 2.91 eV.", "The mean distance to the atoms that were nearest to each site goes from 2.40 to 2.44 Å with Si on Ir's site (1 Ir and 3 Si, which end at 2.23 to 2.52 Å) and from 2.40 to 2.64 Å with Ir on Si's site (1 Si and 3 Ir, which end at 2.23 to 2.80 Å). Those atoms are each site's nearest before the swap, and needn't be so afterwards.", "The final run's finer k-points lowered the swap's energy by 0.08 eV, which is included. A learned potential (PET-OMat) gave DFT its first guesses, and found no other low minimum by pushing the atoms around this pair, leaving aside any in which it goes back. Also relaxed: Ca–Ir (3.93 Å) from a pushed guess, 2.34 eV higher; Ca–Ir (3.93 Å) from its first guess, 2.50 eV higher. Ca–Ir (3.05 Å) doesn't count, since on relaxing one of the two atoms goes back to its own site. Ca–Ir (3.93 Å), which is much dearer, fails a check, so its own energy is unsure. One Ca lies 5.5 Å away, about as far as the supercell reaches, yet its bond to one Si, which is 5.1 Å from the defect, goes from 3.59 to 3.19 Å. So the distortion may be that of the defect and its copies together, and a lone one's may differ. Further pairs were relaxed only with that potential, which puts Ir–Si (2.44 Å) and Ca–Si (3.04 Å) higher, though it can misrank them."]}, "run_times": {"this_property": ["The learned potential PET-OMat, relaxations of a supercell with an antisite pair, 2 runs (55 atoms): 41 s (4 defect positions) and 67 s (1 defect position) on 16 vCPUs (AMD EPYC).", "r²SCAN relaxation in a fixed cell, 6 runs (55 atoms, 16 k-points): from 32 s (4 steps) to 2.2 min (18 steps) on 16 vCPUs (AMD EPYC), summing to 6.8 min.", "r²SCAN single point, 12 runs: from 39 s (55 atoms, 16 k-points, spin-polarised) to 5.0 min (55 atoms, 196 k-points) on 16 vCPUs (AMD EPYC), summing to 21 min.", "r²SCAN single point (11 atoms, 80 k-points): 9 s on 4 vCPUs (AMD EPYC).", "Together these used 7.9 vCPU-hours.", "Its runs, timed or not, include those on the perfect crystal."]}}